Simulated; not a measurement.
{"fragment": "CH2C(OH)CHCO", "formula": "C4H4O2", "face": "Ni(111)", "about": "Part of a network of reactions for the thermal atomic layer deposition of Ni on itself. The slab was cut from the crystal at rev-vdW-DF2's lattice (a = 3.497 Å), and is 6.1 Å thick, with its lowest 50% of atoms held. It's a magnet in rev-vdW-DF2, with up to 0.7 μB on an atom, and the learned potentials that proposed its structures take no spin. In rev-vdW-DF2's tests of this slab with Cl, CO and an adatom, a finer k-mesh than the energies' moved an energy of adsorption by up to 0.01 eV (0.8%), a wider cell (where the site was the same) by 0.007 eV (0.4%), and more held layers by 0.01 eV (0.6%), where the percentages are of those energies' mean size. r²SCAN+rVV10 makes the clean slab a stronger magnet than rev-vdW-DF2 does (0.81 μB an atom against 0.65), and can stand apart on it: counted from CH₄ and H₂, it puts a C atom 0.48 eV higher, against at most 0.13 on the pure metals without spin.", "method": "Plane-wave PAW DFT. rev-vdW-DF2 made the structures and vibrations, from starts that learned potentials proposed, and r²SCAN+rVV10, optB88-vdW and RPBE are single points on those structures. optB88-vdW is close kin to rev-vdW-DF2, so their agreement shows little, and RPBE has no dispersion, so it binds large fragments too weakly. A star marks what is adsorbed. Each fragment is alone in its cell on a clean face, where a film that grows is crowded and rough. Energies are electronic, with no zero-point energy unless they say so. The slab is Ni64, with its lowest 32 atoms held, in a cell of 0.85 nm² by 22.5 Å, with a dipole correction. Its k-mesh is 2×2 shifted for structures and 3×3 shifted for energies, which are extrapolated from a Gaussian smearing of 0.2 eV. Each energy had a search for lower electronic states. rev-vdW-DF2's also tested for a magnet, and the other methods have spin only where it found one. Free molecules and solids were relaxed in rev-vdW-DF2 too, in cells and meshes of their own, and each method has one cutoff for them and the slab. Atoms count as bonded within 1.22 times the sum of their covalent radii plus 0.1 Å, and hollows of different stacking aren't told apart. Wavenumbers are with the slab held still, so by the reduced mass the stretch of a bond to one of its atoms is too low, by up to about half where that atom is much the lighter.", "search": "The learned potential PET-MAD relaxed 112 starts, which were made by docking it at random sites. It then tried 96 changes to the lowest. Another learned potential relaxed 144 more starts. DFT relaxed 5 of the proposed structures.", "known_errors": ["Against 9 binding energies of H, O and small molecules on Ru, Rh and Ir, derived from measurements, the mean absolute error was 0.33 eV (29% of the mean size) in rev-vdW-DF2, 0.49 (43%) in r²SCAN+rVV10, 0.33 (29%) in optB88-vdW and 0.29 (25%) in RPBE. In rev-vdW-DF2, all of them were too strong. RPBE's error is mostly that of NH₃ and two alkanes, which it binds too weakly or not at all. In rev-vdW-DF2, 7 differences between them of over 0.2 eV (0.61 on average) were 25% off, and 100% had the right sign. So rev-vdW-DF2 missed our pass mark (0.2 eV and 25%, with differences under 50% off and 85% right in sign). Trends between faces are barely tested. No measured case had a halogen, a precursor or a large ligand, or was on Mo or a compound.", "A random 75 early fragments were searched again, about three times as hard and from another seed. In rev-vdW-DF2 that found a state over 0.1 eV lower (3% of a mean formation energy) in 6 of them, by at most 0.8 eV. The larger ones among them had had about 50 to 65 starts on PET-MAD, where later ones have 112."], "first_starts_that_became_something_else_on_PET-MAD": {"CH2C(CH)OH* + CO*": 1}, "adsorption_energy_eV": {"reaction": "CH2C(OH)CHCO(g) → CH2C(OH)CHCO*", "rev-vdW-DF2": -2.46, "r²SCAN+rVV10": -2.78, "optB88-vdW": -2.32, "RPBE": -0.75, "range": "2.03 eV, 98% of their mean size (0.46 eV without RPBE)", "signs": "agree"}, "formation_energy_eV": {"reaction": "4 CH4(g) + 2 H2O(g) → CH2C(OH)CHCO* + 8 H2(g)", "rev-vdW-DF2": 4.57, "r²SCAN+rVV10": 5.04, "optB88-vdW": 4.58, "RPBE": 6.76, "range": "2.19 eV, 42% of their mean size (0.47 eV without RPBE)", "signs": "agree"}, "desorption": {"about": "Whole, by detailed balance with an ideal gas, assuming that every collision sticks with no barrier, on 15 sites a nm². It may react sooner. The adsorbate's atoms vibrate harmonically on a rigid slab, with imaginary modes and those under 50 cm⁻¹ raised to that, which understates the entropy of what is loosely bound.", "°C": [200, 300, 400], "rev-vdW-DF2_zero_point_change_on_adsorbing_eV": -0.02, "free_energy_of_adsorption_at_10_Pa_eV": {"rev-vdW-DF2": [-1.01, -0.71, -0.41], "r²SCAN+rVV10": [-1.34, -1.03, -0.73], "optB88-vdW": [-0.88, -0.57, -0.27], "RPBE": [0.69, 1.0, 1.3]}, "log10_rate_constant_per_s": {"rev-vdW-DF2": [-6.9, -2.3, 0.8], "r²SCAN+rVV10": [-10.3, -5.2, -1.6], "optB88-vdW": [-5.4, -1.1, 1.8], "RPBE": [11.3, 12.7, 13.6], "range": [21.6, 17.9, 15.2], "range_without_RPBE": [4.9, 4.1, 3.4]}}, "in_rev-vdW-DF2": {"bonded": "C to 2 Ni; C to 1 Ni (×2); C to 3 Ni; O to 1 Ni", "bonds_to_the_slab_Å": {"C1–Ni(s)": [2.08, 2.19], "C4–Ni(s)": [2.05], "C7–Ni(s)": [2.15], "C9–Ni(s)": [1.89, 2.06, 2.27], "O10–Ni(s)": [1.96]}, "own_bonds_Å": {"C1–C4": 1.46, "C4–O5": 1.37, "C4–C7": 1.44, "C7–C9": 1.44, "C9–O10": 1.29}, "bader_charge_e": -0.69, "bader_charges_e": {"C1": -0.24, "C4": 0.47, "O5": -1.06, "C7": -0.08, "C9": 0.5, "O10": -1.02}, "work_function_eV": {"clean": 5.33, "with_it": 4.79}, "d_band_centre_of_the_bonded_atoms_when_clean_eV": -1.46, "moment_of_the_cell_μB": {"clean": 41.45, "with_it": 39.77}, "largest_move_of_a_slab_atom_Å": 0.14, "wavenumbers_cm-1": "82 108 155 167 207 272 310 335 375 406 437 504 540 572 632 781 835 931 995 1077 1129 1188 1287 1344 1361 1414 2790 2946 3024 3558", "poses_and_their_eV_above_it_on_the_structures_mesh": [["C to 2 Ni; C to 1 Ni (×2); C to 3 Ni; O to 1 Ni", 0.0], ["C to 3 Ni (×2); C to 1 Ni (×2); O to 1 Ni", 0.2], ["C to 1 Ni (×2); C to 3 Ni; O to 1 Ni", 0.21]], "structure_Å": "C1 0.00 0.00 1.76; H2 -0.84 0.69 2.01; H3 -0.18 -1.00 2.20; C4 1.32 0.52 2.10; O5 2.21 -0.28 2.76; H6 1.96 -1.22 2.65; C7 1.73 1.90 2.11; H8 2.51 2.17 2.84; C9 0.96 2.97 1.53; O10 1.00 4.18 1.97; Ni(s) -1.32 0.40 0.06; Ni(s) 1.16 0.32 0.07; Ni(s) 2.38 2.48 0.13; Ni(s) -0.12 2.57 0.03; Ni(s) 1.13 4.72 0.09"}, "run_times": ["a search for a fragment's poses with the learned potential PET-MAD (74 atoms): 647 s on 16 vCPUs (AMD EPYC).", "relaxations with a learned potential, and not DFT (74 atoms): 12 s on one shared H100.", "rev-vdW-DF2 relaxation of a slab, 6 runs (64 to 74 atoms): 78 to 332 s each on 16 vCPUs (AMD EPYC, Intel Xeon).", "rev-vdW-DF2 single point on a slab, with a search for lower electronic states, 3 runs (64 to 74 atoms): 145 to 170 s each on 16 vCPUs (AMD EPYC, Intel Xeon).", "r²SCAN+rVV10 single point on a slab, with a search for lower electronic states, 2 runs (64 to 74 atoms): 550 to 629 s each on 16 vCPUs (Intel Xeon).", "optB88-vdW single point on a slab, with a search for lower electronic states, 2 runs (64 to 74 atoms): 158 to 242 s each on 16 vCPUs (AMD EPYC, Intel Xeon).", "RPBE single point on a slab, with a search for lower electronic states, 2 runs (64 to 74 atoms): 188 to 316 s each on 16 vCPUs (Intel Xeon).", "rev-vdW-DF2 force constants of an adsorbate by finite differences in the DFT code, 2 runs (74 atoms): 543 to 1,023 s each on 16 vCPUs (AMD EPYC, Intel Xeon)."]}